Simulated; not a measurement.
{"formula": "Li3CeSb2", "space_group": "P-3m1", "property": "magnetic ground state among collinear orders", "method": {"name": "r²SCAN", "program": "dft", "known_error": "On compounds of Ce, Yb and the actinides in our tests, it told rightly whether a magnet has a net moment or is an antiferromagnet in 29 of 41, and gave moments to 30 of 43 that have no magnetic order."}, "notes": ["The moments are spins alone, and a site's is that within a sphere whose radius is about 0.4 of its atom's shortest bond.", "The values with spin–orbit coupling rest on a further run, with no atom moved and the spins started along c. All the others leave it out.", "r²SCAN leaves the 4f electron of trivalent Ce at the Fermi level, which can make an insulator a metal. A partly filled 4f shell has several states in r²SCAN, and a calculation can end in one that is up to 0.1 eV per atom above the lowest.", "In our tests on intermetallic compounds and pnictides of trivalent Ce, HSE06 narrowed the gap in over a third, and widened it in most others. So the gap in r²SCAN can be too wide as well as too narrow.", "The nearest spins form triangles, whose three spins can't all be opposed. So a non-collinear order, which this search leaves out, may be lower.", "The moment on Ce is the spin alone, without the orbital moment, which opposes the spin and is usually larger."], "caution": "Some of these results are doubtful; see the notes after them.", "values": {"magnetic_order": "antiferromagnetic", "kind_of_order_is_decided_in_this_method": true, "net_moment_μB_per_formula_unit": 0.0, "site_moments_μB": {"Ce": [1.06, -1.06]}, "with_spin_orbit": {"sizes_of_spin_moments_μB": {"Ce": 1.05}}, "without_it_on_the_same_k_points": {"sizes_of_spin_moments_μB": {"Ce": 1.06}}, "list_of_orders": [{"order": "the ground state's order (spins opposed in 2/3 of the Ce–Ce pairs at 4.62 Å and none at 7.42 Å)", "energy_meV_per_magnetic_atom": -2.5}, {"order": "spins opposed in 2/3 of the Ce–Ce pairs at 4.62 Å and all at 7.42 Å", "energy_meV_per_magnetic_atom": -2.2}, {"order": "spins opposed in none of the Ce–Ce pairs at 4.62 Å and all at 7.42 Å", "energy_meV_per_magnetic_atom": -1.2}, {"order": "parallel spins", "energy_meV_per_magnetic_atom": 0}]}, "structure": {"cell": {"a": 4.619, "c": 7.419}, "sites": [["Li", "1a", 0, 0, 0], ["Li", "2d", "1/3", "2/3", 0.1426], ["Ce", "1b", 0, 0, 0.5], ["Sb", "2d", "1/3", "2/3", 0.7562]], "relaxed_in": "r²SCAN", "starting_structure": "a calculated one from the Materials Project"}, "ground_state": {"method": "r²SCAN", "program": "dft", "energy_above_hull_meV_per_atom": 0}, "notes_on_the_results": {"notes": ["By their coarse meshes of k-points, the list's energies can be several meV off.", "Spins are opposed in 2/3 of the Ce–Ce pairs at 4.62 Å. The spins form alternating (100) layers, 4.0 Å apart.", "This is the lowest state found from five collinear starts. The list's distances and energies, per Ce, are from rougher runs with fewer k-points, on the structure relaxed from parallel spins. With the full k-points, and relaxed only where that promised a gain, this state lies 2.5 meV per Ce below parallel spins. Relaxing this order promised next to no gain, so its structure is the one to which the parallel start relaxed. The list leaves out the state without moments, which lies at +614."]}}